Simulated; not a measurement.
{"formula": "CaDyCuSe3", "space_group": "Cmcm", "property": "effective masses", "method": {"name": "r²SCAN without spin–orbit coupling or phonons, as the bare bands' conductivity masses, averaged over each edge's carriers at 300 K", "program": "Our DFT code and BoltzTraP2 26.3.1", "known_error": "We have no test with 4f electrons in the core, and in our tests against HSE06 with spin–orbit coupling, r²SCAN's mean masses were 8% off for the electrons of 12 semiconductors and 13% off for the holes of nine, which were mostly too light."}, "notes": ["A carrier's mass is the harmonic mean over directions.", "The distance to the next band is the least at one k-point, among the states within 0.1 eV of the edge.", "Real 4f levels, which are left out, can lie within the gap, and then take the place of a band edge.", "Coordinates of k are in the reciprocal axes of the conventional cell.", "The remaining notes are on the crystal's structure and ground state.", "Dy is calculated as trivalent, with its 4f electrons held in the core, so their moment and levels are left out. Its PAW file is pslibrary's, regenerated with an added f projector that was set by agreement with VASP.", "r²SCAN puts Cu's and Ag's filled d levels too high, so such a compound's gap is typically 0.6 to 1.1 eV too narrow, and can close."], "structure": {"cell": {"a": 3.988, "b": 13.174, "c": 10.594}, "sites": [["Ca", "4c", 0, 0.2433, 0.25], ["Dy", "4a", 0, 0, 0], ["Cu", "4c", 0, 0.5244, 0.25], ["Se", "4c", 0, 0.9126, 0.25], ["Se", "8f", 0, 0.3581, 0.573]], "relaxed_in": "r²SCAN", "starting_structure": "a calculated one from the Alexandria database"}, "values": {"electron_mass_mₑ": 0.67, "electron_masses_by_direction_mₑ": {"along a": 0.35, "along c": 1.1, "along b": 1.4}, "electron_density_of_states_mass_mₑ": 0.88, "effective_density_of_conduction_states_at_300_K_per_cm3": 2.1e+19, "conduction_bottom_at": "zone-boundary point k = (0, 1, 0)", "distance_to_the_next_conduction_band_eV": 0.33, "hole_mass_mₑ": 0.89, "hole_masses_by_direction_mₑ": {"along c": 0.53, "along a": 0.99, "along b": 2.1}, "hole_density_of_states_mass_mₑ": 1.1, "effective_density_of_valence_states_at_300_K_per_cm3": 3e+19, "valence_top_at": "Γ", "distance_to_the_next_valence_band_eV": 0.0}, "ground_state": {"method": "r²SCAN", "program": "our DFT code", "energy_above_hull_meV_per_atom": 0, "magnetic_order_without_4f_moments": "none"}, "run_times": {"this_property": ["Our DFT code, r²SCAN single point with band energies, 2 runs (12 atoms, 48 k-points): 33 s (bands at 50 k-points) and 35 s (bands at 46 k-points) on 4 vCPUs (Intel Xeon).", "Our DFT code, r²SCAN single point with band energies, 4 runs (12 atoms, 48 k-points): from 31 s to 37 s (both of those: bands at 320 k-points) on 16 vCPUs (Intel Xeon), summing to 2.3 min.", "BoltzTraP2, band interpolation and Boltzmann transport (12 atoms, 6 bands, 434 irreducible k-points): 16 s on 4 vCPUs (AMD EPYC).", "Together these used 42 vCPU-minutes."]}}